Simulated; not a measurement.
{"formula": "ZrTi7N8", "space_group": "Fm-3m", "property": "dilute substitutional solute", "of": {"solute": "Al"}, "method": {"name": "r²SCAN supercell, relaxed in a fixed cell and corrected for its strain", "program": "dft", "known_error": "In pure non-magnetic metals, plain r²SCAN missed 22 measured heats of solution by 0.13 eV on average and up to 0.5, 32 changes of volume by 0.6 Å³ and up to 3.8, with transition metals' the worst, and 18 bindings with a vacancy by 0.07 eV and up to 0.2, and all three heats at saturation were 0.3 to 0.7 eV too high; no compound was checked."}, "notes": ["One atom of Al took the place of one of Zr or Ti or N in a supercell of 96 atoms that repeats every 10.5 Å, and the atoms were relaxed in the fixed cell. Each of five unlike sites was calculated.", "No site between the atoms was calculated. Each relaxation kept its starting symmetry, so a lower form with less would have been missed. Zero-point motion and the entropy of vibrations are left out.", "An element's sites are numbered in the order in which the structure lists them."], "caution": "Some of these results are doubtful; see the notes after them.", "structure": {"cell": {"a": 8.569}, "sites": [["Zr", "4a", 0, 0, 0], ["Ti", "4b", 0.5, 0.5, 0.5], ["Ti", "24d", 0, 0.25, 0.25], ["N", "8c", 0.25, 0.25, 0.25], ["N", "24e", 0.2561, 0, 0]], "relaxed_in": "r²SCAN", "starting_structure": "an ordered model of a disordered alloy, made by putting other elements into a structure from the Materials Project or the Crystallography Open Database and relaxing it with the learned potential PET-OMat"}, "values": {"replaces": "Zr", "heat_of_solution_from_its_element_eV": -1.69, "chemical_potential_of_the_replaced_atom_for_that_heat_from_its_element_eV": -2.88, "heat_of_solution_at_saturation_eV": 0.54, "change_of_volume_Å3_per_solute_atom": -7.4}, "ground_state": {"method": "r²SCAN", "program": "dft", "energy_above_hull_meV_per_atom": 33, "magnetic_order": "none"}, "notes_on_the_results": {"notes": ["Its heat of solution on Zr is −1.69 eV, counted from fcc Al (space group Fm-3m), so dissolving it gives off heat. That is for the growth of the host that favours the solute most, with a chemical potential, counted from the element at 0 K, of −2.88 eV for Zr, in equilibrium with N₂ gas at 1000 K and 1 bar and solid TiN from the Materials Project. It would be −1.35 eV on Ti1, −1.17 eV on Ti2, 5.30 eV on N1 and 6.22 eV on N2, in the growth that favours each. So those differences aren't site preferences. In a growth in which the host is poorest in Zr, the Al prefers the site of Zr to that of Ti1 by 0.34 eV. In a growth in which the host is poorest in Ti, the Al prefers the site of Zr to that of Ti1 by 0.34 eV. In a growth in which the host is poorest in N, the Al prefers the site of Zr to that of Ti1 by 0.34 eV. At saturation the heat on Zr is 0.54 eV, with chemical potentials, counted from the elements at 0 K, of −2.23 eV for Al and −2.88 eV for Zr, in equilibrium with solid TiN from the Materials Project and solid AlN from the Materials Project. The higher that is, the less dissolves. The host lies 33 meV per atom above its competing phases, which set the chemical potentials. Its own atoms' are on average that much higher, and one element's may be several times that, which would shift the heats.", "Relaxing moves the nearest atoms: 6 N by 0.14 Å inwards on average. By the cell's stress and the host's bulk modulus, each atom of Al would shrink the crystal by 7.4 Å³, or 75% of a mean atom's volume. For the fixed cell's strain, 0.03 eV has been taken off its energy there. For so large a misfit, larger cells changed the heats by up to 0.2 eV in our tests. No moment was put on the solute."]}, "run_times": {"this_property": ["Choice of a supercell: 2 s on 16 vCPUs (AMD EPYC).", "r²SCAN single point, 3 runs (16 atoms, 1,080 k-points): 44 s to 2.0 min each on 4 vCPUs (Intel Xeon), summing to 3.6 min.", "r²SCAN single point, 10 runs (96 atoms): from 71 s (3×3×3 k-mesh, spin-polarised) to 6.8 min (180 k-points) on 16 vCPUs (AMD EPYC), summing to 30 min.", "r²SCAN relaxation in a fixed cell, 10 runs (96 atoms, 3×3×3 k-mesh): from 54 s (4 steps) to 2.6 min (6 steps) on 16 vCPUs (AMD EPYC), summing to 14 min.", "Together these used 12 vCPU-hours.", "Its runs, timed or not, include those on the perfect crystal, but not any shared ones behind its elements' energies and its competing phases."]}}